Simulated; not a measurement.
{"series": "Core levels after adsorption of Mo(NtBu)2(NMe2)2 on the close-packed faces of bare metals", "what_changes": "the metal", "about": "These values are gathered from the members' own records, and the series may have further members that aren't given here. A pair of members is compared in the methods that have both. The methods disagree on it if two put it in opposite orders, each by more than any stated margin, and it's otherwise too close to tell if one is within that margin. Signs are counted likewise. A percentage is null where the mean size is within the margin. Agreement between methods doesn't show that they're right.", "quantities": [{"quantity": "Mo 3d5/2 binding energy from the Fermi level, in eV", "methods_and_checks": ["Plane-wave PAW DFT in VASP 6.6.1, as the difference of total energies with and without a core hole, corrected on a surface for the hole's periodic images. Each functional takes the same structure, which r²SCAN+rVV10 in our DFT code relaxed, mostly from a learned potential's proposal. Each element's binding energies are tied to one measured line, so the functionals' agreement on their size shows little, and it's their changes between members that test them. The runs have a frozen core, and on our test molecules r²SCAN's 2p shifts of Al, Si, P and S were on average 6 to 7% larger than all-electron PySCF's, by up to 0.6 eV, and some metals' were off by as large a share or more. A small shift whose initial- and final-state parts nearly cancel can be off by a larger one. A member with unlike atoms of an element gives the sort that its note names. Unless the quantity names an element, that atom can be of another element from one member to the next, as the one that binds comes first. Outside metals each face has its own zero, its vacuum level, so a change of binding energy between faces includes that of their potentials, and spectra wouldn't show it as it stands. Members can differ in their site and coverage, and their own records have the known errors."], "members": [{"member": "bare Cu(111)", "note": "3d5/2 of Mo in Mo(NtBu)2(NMe2)2, bonded to 4 N; its sort is unchecked against measurements", "r²SCAN": 229.83, "RPBE": 229.67, "PBEsol": 229.61}, {"member": "bare Mo(110)", "note": "3d5/2 of Mo in Mo(NtBu)2(NMe2)2, bonded to 4 N, and to 2 Mo of the surface; its sort is unchecked against measurements", "r²SCAN": 228.27, "RPBE": 228.17, "PBEsol": 228.17}, {"member": "bare Ru(0001)", "note": "3d5/2 of Mo in Mo(NtBu)2(NMe2)2, bonded to 4 N, and to Ru of the surface; its own record has a doubt; its sort is unchecked against measurements", "r²SCAN": 228.8, "RPBE": 228.69, "PBEsol": 228.67}], "agreement": {"margin": 0.1, "all methods": {"on_each_member's_sign": {"agree": 3, "disagree": 0}, "on_each_pair's_order": {"agree": 3, "disagree": 0}}, "RPBE against r²SCAN": {"on_each_member's_sign": {"agree": 3, "disagree": 0}, "on_each_pair's_order": {"agree": 3, "disagree": 0}, "mean_difference": -0.123, "mean_absolute_difference_as_percent_of_the_mean_size": 0.1, "mean_absolute_difference_in_changes_between_members_as_percent_of_their_mean_size": 3.8}, "PBEsol against r²SCAN": {"on_each_member's_sign": {"agree": 3, "disagree": 0}, "on_each_pair's_order": {"agree": 3, "disagree": 0}, "mean_difference": -0.15, "mean_absolute_difference_as_percent_of_the_mean_size": 0.1, "mean_absolute_difference_in_changes_between_members_as_percent_of_their_mean_size": 7.7}}}, {"quantity": "shift from free Mo(NtBu)2(NMe2)2's Mo bonded to 4 N, in eV", "methods_and_checks": ["Plane-wave PAW DFT in VASP 6.6.1, as the difference of total energies with and without a core hole, corrected on a surface for the hole's periodic images. Each functional takes the same structure, which r²SCAN+rVV10 in our DFT code relaxed, mostly from a learned potential's proposal. Each element's binding energies are tied to one measured line, so the functionals' agreement on their size shows little, and it's their changes between members that test them. The runs have a frozen core, and on our test molecules r²SCAN's 2p shifts of Al, Si, P and S were on average 6 to 7% larger than all-electron PySCF's, by up to 0.6 eV, and some metals' were off by as large a share or more. A small shift whose initial- and final-state parts nearly cancel can be off by a larger one. A member with unlike atoms of an element gives the sort that its note names. Unless the quantity names an element, that atom can be of another element from one member to the next, as the one that binds comes first. Outside metals each face has its own zero, its vacuum level, so a change of binding energy between faces includes that of their potentials, and spectra wouldn't show it as it stands. Members can differ in their site and coverage, and their own records have the known errors."], "members": [{"member": "bare Cu(111)", "note": "3d5/2 of Mo in Mo(NtBu)2(NMe2)2, bonded to 4 N; counted from free Mo(NtBu)2(NMe2)2's Mo bonded to 4 N; its sort is unchecked against measurements", "r²SCAN": -0.5, "RPBE": -0.59, "PBEsol": -0.31}, {"member": "bare Mo(110)", "note": "3d5/2 of Mo in Mo(NtBu)2(NMe2)2, bonded to 4 N, and to 2 Mo of the surface; counted from free Mo(NtBu)2(NMe2)2's Mo bonded to 4 N; its sort is unchecked against measurements", "r²SCAN": -2.27, "RPBE": -2.25, "PBEsol": -1.93}, {"member": "bare Ru(0001)", "note": "3d5/2 of Mo in Mo(NtBu)2(NMe2)2, bonded to 4 N, and to Ru of the surface; counted from free Mo(NtBu)2(NMe2)2's Mo bonded to 4 N; its own record has a doubt; its sort is unchecked against measurements", "r²SCAN": -1.32, "RPBE": -1.31, "PBEsol": -0.99}], "agreement": {"margin": 0.1, "all methods": {"on_each_member's_sign": {"agree": 3, "disagree": 0}, "on_each_pair's_order": {"agree": 3, "disagree": 0}}, "RPBE against r²SCAN": {"on_each_member's_sign": {"agree": 3, "disagree": 0}, "on_each_pair's_order": {"agree": 3, "disagree": 0}, "mean_difference": -0.02, "mean_absolute_difference_as_percent_of_the_mean_size": 2.9, "mean_absolute_difference_in_changes_between_members_as_percent_of_their_mean_size": 6.2}, "PBEsol against r²SCAN": {"on_each_member's_sign": {"agree": 3, "disagree": 0}, "on_each_pair's_order": {"agree": 3, "disagree": 0}, "mean_difference": 0.287, "mean_absolute_difference_as_percent_of_the_mean_size": 21.0, "mean_absolute_difference_in_changes_between_members_as_percent_of_their_mean_size": 8.5}}}, {"quantity": "N 1s binding energy from the Fermi level, in eV", "methods_and_checks": ["Plane-wave PAW DFT in VASP 6.6.1, as the difference of total energies with and without a core hole, corrected on a surface for the hole's periodic images. Each functional takes the same structure, which r²SCAN+rVV10 in our DFT code relaxed, mostly from a learned potential's proposal. Each element's binding energies are tied to one measured line, so the functionals' agreement on their size shows little, and it's their changes between members that test them. The runs have a frozen core, and on our test molecules r²SCAN's 2p shifts of Al, Si, P and S were on average 6 to 7% larger than all-electron PySCF's, by up to 0.6 eV, and some metals' were off by as large a share or more. A small shift whose initial- and final-state parts nearly cancel can be off by a larger one. A member with unlike atoms of an element gives the sort that its note names. Unless the quantity names an element, that atom can be of another element from one member to the next, as the one that binds comes first. Outside metals each face has its own zero, its vacuum level, so a change of binding energy between faces includes that of their potentials, and spectra wouldn't show it as it stands. Members can differ in their site and coverage, and their own records have the known errors."], "members": [{"member": "bare Cu(111)", "note": "1s of N in Mo(NtBu)2(NMe2)2, bonded to 2 C and Mo, and to Cu of the surface; its sort is unchecked against measurements", "r²SCAN": 398.58, "RPBE": 398.63, "PBEsol": 398.75}, {"member": "bare Mo(110)", "note": "1s of N in Mo(NtBu)2(NMe2)2, bonded to 2 C and Mo, and to Mo of the surface; its sort is unchecked against measurements", "r²SCAN": 398.54, "RPBE": 398.58, "PBEsol": 398.73}, {"member": "bare Ru(0001)", "note": "1s of N in Mo(NtBu)2(NMe2)2, bonded to C and Mo, and to 2 Ru of the surface; its own record has a doubt; its sort is unchecked against measurements", "r²SCAN": 397.05, "RPBE": 397.16, "PBEsol": 397.38}]}, {"quantity": "shift from free Mo(NtBu)2(NMe2)2's N bonded to 2 C and Mo, in eV", "methods_and_checks": ["Plane-wave PAW DFT in VASP 6.6.1, as the difference of total energies with and without a core hole, corrected on a surface for the hole's periodic images. Each functional takes the same structure, which r²SCAN+rVV10 in our DFT code relaxed, mostly from a learned potential's proposal. Each element's binding energies are tied to one measured line, so the functionals' agreement on their size shows little, and it's their changes between members that test them. The runs have a frozen core, and on our test molecules r²SCAN's 2p shifts of Al, Si, P and S were on average 6 to 7% larger than all-electron PySCF's, by up to 0.6 eV, and some metals' were off by as large a share or more. A small shift whose initial- and final-state parts nearly cancel can be off by a larger one. A member with unlike atoms of an element gives the sort that its note names. Unless the quantity names an element, that atom can be of another element from one member to the next, as the one that binds comes first. Outside metals each face has its own zero, its vacuum level, so a change of binding energy between faces includes that of their potentials, and spectra wouldn't show it as it stands. Members can differ in their site and coverage, and their own records have the known errors."], "members": [{"member": "bare Cu(111)", "note": "1s of N in Mo(NtBu)2(NMe2)2, bonded to 2 C and Mo, and to Cu of the surface; counted from free Mo(NtBu)2(NMe2)2's N bonded to 2 C and Mo; its sort is unchecked against measurements", "r²SCAN": 0.36, "RPBE": 0.24, "PBEsol": 0.43}, {"member": "bare Mo(110)", "note": "1s of N in Mo(NtBu)2(NMe2)2, bonded to 2 C and Mo, and to Mo of the surface; counted from free Mo(NtBu)2(NMe2)2's N bonded to 2 C and Mo; its sort is unchecked against measurements", "r²SCAN": 0.11, "RPBE": 0.02, "PBEsol": 0.23}, {"member": "bare Ru(0001)", "note": "1s of N in Mo(NtBu)2(NMe2)2, bonded to 2 C and Mo, and to Ru of the surface; counted from free Mo(NtBu)2(NMe2)2's N bonded to 2 C and Mo; its own record has a doubt; its sort is unchecked against measurements", "r²SCAN": -0.14, "RPBE": -0.2, "PBEsol": 0.04}], "agreement": {"margin": 0.1, "all methods": {"on_each_member's_sign": {"agree": 1, "disagree": 0, "too_close_to_tell": 2}, "on_each_pair's_order": {"agree": 3, "disagree": 0}}, "RPBE against r²SCAN": {"on_each_member's_sign": {"agree": 2, "disagree": 0, "too_close_to_tell": 1}, "on_each_pair's_order": {"agree": 3, "disagree": 0}, "mean_difference": -0.09, "mean_absolute_difference_as_percent_of_the_mean_size": 44.3, "mean_absolute_difference_in_changes_between_members_as_percent_of_their_mean_size": 12.0}, "PBEsol against r²SCAN": {"on_each_member's_sign": {"agree": 2, "disagree": 0, "too_close_to_tell": 1}, "on_each_pair's_order": {"agree": 3, "disagree": 0}, "mean_difference": 0.123, "mean_absolute_difference_as_percent_of_the_mean_size": 60.7, "mean_absolute_difference_in_changes_between_members_as_percent_of_their_mean_size": 22.0}}}, {"quantity": "C 1s binding energy from the Fermi level, in eV", "methods_and_checks": ["Plane-wave PAW DFT in VASP 6.6.1, as the difference of total energies with and without a core hole, corrected on a surface for the hole's periodic images. Each functional takes the same structure, which r²SCAN+rVV10 in our DFT code relaxed, mostly from a learned potential's proposal. Each element's binding energies are tied to one measured line, so the functionals' agreement on their size shows little, and it's their changes between members that test them. The runs have a frozen core, and on our test molecules r²SCAN's 2p shifts of Al, Si, P and S were on average 6 to 7% larger than all-electron PySCF's, by up to 0.6 eV, and some metals' were off by as large a share or more. A small shift whose initial- and final-state parts nearly cancel can be off by a larger one. A member with unlike atoms of an element gives the sort that its note names. Unless the quantity names an element, that atom can be of another element from one member to the next, as the one that binds comes first. Outside metals each face has its own zero, its vacuum level, so a change of binding energy between faces includes that of their potentials, and spectra wouldn't show it as it stands. Members can differ in their site and coverage, and their own records have the known errors."], "members": [{"member": "bare Cu(111)", "note": "1s of C in Mo(NtBu)2(NMe2)2, bonded to 3 H and N; its sort is unchecked against measurements", "r²SCAN": 285.51, "RPBE": 285.5, "PBEsol": 285.41}, {"member": "bare Mo(110)", "note": "1s of C in Mo(NtBu)2(NMe2)2, bonded to 3 H and N; its sort is unchecked against measurements", "r²SCAN": 285.46, "RPBE": 285.4, "PBEsol": 285.37}, {"member": "bare Ru(0001)", "note": "1s of C in Mo(NtBu)2(NMe2)2, bonded to 3 H and C, and to Ru of the surface; its own record has a doubt; its sort is unchecked against measurements", "r²SCAN": 284.32, "RPBE": 284.32, "PBEsol": 284.3}]}, {"quantity": "shift from free Mo(NtBu)2(NMe2)2's C bonded to 3 H and N, in eV", "methods_and_checks": ["Plane-wave PAW DFT in VASP 6.6.1, as the difference of total energies with and without a core hole, corrected on a surface for the hole's periodic images. Each functional takes the same structure, which r²SCAN+rVV10 in our DFT code relaxed, mostly from a learned potential's proposal. Each element's binding energies are tied to one measured line, so the functionals' agreement on their size shows little, and it's their changes between members that test them. The runs have a frozen core, and on our test molecules r²SCAN's 2p shifts of Al, Si, P and S were on average 6 to 7% larger than all-electron PySCF's, by up to 0.6 eV, and some metals' were off by as large a share or more. A small shift whose initial- and final-state parts nearly cancel can be off by a larger one. A member with unlike atoms of an element gives the sort that its note names. Unless the quantity names an element, that atom can be of another element from one member to the next, as the one that binds comes first. Outside metals each face has its own zero, its vacuum level, so a change of binding energy between faces includes that of their potentials, and spectra wouldn't show it as it stands. Members can differ in their site and coverage, and their own records have the known errors."], "members": [{"member": "bare Cu(111)", "note": "1s of C in Mo(NtBu)2(NMe2)2, bonded to 3 H and N; counted from free Mo(NtBu)2(NMe2)2's C bonded to 3 H and N; its sort is unchecked against measurements", "r²SCAN": -0.4, "RPBE": -0.57, "PBEsol": -0.4}, {"member": "bare Mo(110)", "note": "1s of C in Mo(NtBu)2(NMe2)2, bonded to 3 H and N; counted from free Mo(NtBu)2(NMe2)2's C bonded to 3 H and N; its sort is unchecked against measurements", "r²SCAN": -0.67, "RPBE": -0.83, "PBEsol": -0.63}, {"member": "bare Ru(0001)", "note": "1s of C in Mo(NtBu)2(NMe2)2, bonded to 3 H and N; counted from free Mo(NtBu)2(NMe2)2's C bonded to 3 H and N; its own record has a doubt; its sort is unchecked against measurements", "r²SCAN": -0.54, "RPBE": -0.66, "PBEsol": -0.46}], "agreement": {"margin": 0.1, "all methods": {"on_each_member's_sign": {"agree": 3, "disagree": 0}, "on_each_pair's_order": {"agree": 2, "disagree": 0, "too_close_to_tell": 1}}, "RPBE against r²SCAN": {"on_each_member's_sign": {"agree": 3, "disagree": 0}, "on_each_pair's_order": {"agree": 2, "disagree": 0, "too_close_to_tell": 1}, "mean_difference": -0.15, "mean_absolute_difference_as_percent_of_the_mean_size": 28.0, "mean_absolute_difference_in_changes_between_members_as_percent_of_their_mean_size": 18.5}, "PBEsol against r²SCAN": {"on_each_member's_sign": {"agree": 3, "disagree": 0}, "on_each_pair's_order": {"agree": 2, "disagree": 0, "too_close_to_tell": 1}, "mean_difference": 0.04, "mean_absolute_difference_as_percent_of_the_mean_size": 7.5, "mean_absolute_difference_in_changes_between_members_as_percent_of_their_mean_size": 29.6}}}, {"quantity": "shift from free Mo(NtBu)2(NMe2)2's N bonded to C and Mo, in eV", "methods_and_checks": ["Plane-wave PAW DFT in VASP 6.6.1, as the difference of total energies with and without a core hole, corrected on a surface for the hole's periodic images. Each functional takes the same structure, which r²SCAN+rVV10 in our DFT code relaxed, mostly from a learned potential's proposal. Each element's binding energies are tied to one measured line, so the functionals' agreement on their size shows little, and it's their changes between members that test them. The runs have a frozen core, and on our test molecules r²SCAN's 2p shifts of Al, Si, P and S were on average 6 to 7% larger than all-electron PySCF's, by up to 0.6 eV, and some metals' were off by as large a share or more. A small shift whose initial- and final-state parts nearly cancel can be off by a larger one. A member with unlike atoms of an element gives the sort that its note names. Unless the quantity names an element, that atom can be of another element from one member to the next, as the one that binds comes first. Outside metals each face has its own zero, its vacuum level, so a change of binding energy between faces includes that of their potentials, and spectra wouldn't show it as it stands. Members can differ in their site and coverage, and their own records have the known errors."], "members": [{"member": "bare Cu(111)", "note": "1s of N in Mo(NtBu)2(NMe2)2, bonded to C and Mo, and to Cu of the surface; counted from free Mo(NtBu)2(NMe2)2's N bonded to C and Mo; its sort is unchecked against measurements", "r²SCAN": 0.33, "RPBE": 0.2, "PBEsol": 0.4}, {"member": "bare Mo(110)", "note": "1s of N in Mo(NtBu)2(NMe2)2, bonded to C and Mo, and to Mo of the surface; counted from free Mo(NtBu)2(NMe2)2's N bonded to C and Mo; its sort is unchecked against measurements", "r²SCAN": -0.67, "RPBE": -0.71, "PBEsol": -0.49}, {"member": "bare Ru(0001)", "note": "1s of N in Mo(NtBu)2(NMe2)2, bonded to C and Mo, and to 2 Ru of the surface; counted from free Mo(NtBu)2(NMe2)2's N bonded to C and Mo; its own record has a doubt; its sort is unchecked against measurements", "r²SCAN": 0.02, "RPBE": 0.04, "PBEsol": 0.28}], "agreement": {"margin": 0.1, "all methods": {"on_each_member's_sign": {"agree": 2, "disagree": 0, "too_close_to_tell": 1}, "on_each_pair's_order": {"agree": 3, "disagree": 0}}, "RPBE against r²SCAN": {"on_each_member's_sign": {"agree": 2, "disagree": 0, "too_close_to_tell": 1}, "on_each_pair's_order": {"agree": 3, "disagree": 0}, "mean_difference": -0.05, "mean_absolute_difference_as_percent_of_the_mean_size": 18.6, "mean_absolute_difference_in_changes_between_members_as_percent_of_their_mean_size": 15.0}, "PBEsol against r²SCAN": {"on_each_member's_sign": {"agree": 2, "disagree": 0, "too_close_to_tell": 1}, "on_each_pair's_order": {"agree": 3, "disagree": 0}, "mean_difference": 0.17, "mean_absolute_difference_as_percent_of_the_mean_size": 50.0, "mean_absolute_difference_in_changes_between_members_as_percent_of_their_mean_size": 19.0}}}, {"quantity": "shift from free Mo(NtBu)2(NMe2)2's C bonded to N and 3 C, in eV", "methods_and_checks": ["Plane-wave PAW DFT in VASP 6.6.1, as the difference of total energies with and without a core hole, corrected on a surface for the hole's periodic images. Each functional takes the same structure, which r²SCAN+rVV10 in our DFT code relaxed, mostly from a learned potential's proposal. Each element's binding energies are tied to one measured line, so the functionals' agreement on their size shows little, and it's their changes between members that test them. The runs have a frozen core, and on our test molecules r²SCAN's 2p shifts of Al, Si, P and S were on average 6 to 7% larger than all-electron PySCF's, by up to 0.6 eV, and some metals' were off by as large a share or more. A small shift whose initial- and final-state parts nearly cancel can be off by a larger one. A member with unlike atoms of an element gives the sort that its note names. Unless the quantity names an element, that atom can be of another element from one member to the next, as the one that binds comes first. Outside metals each face has its own zero, its vacuum level, so a change of binding energy between faces includes that of their potentials, and spectra wouldn't show it as it stands. Members can differ in their site and coverage, and their own records have the known errors."], "members": [{"member": "bare Cu(111)", "note": "1s of C in Mo(NtBu)2(NMe2)2, bonded to N and 3 C; counted from free Mo(NtBu)2(NMe2)2's C bonded to N and 3 C; its sort is unchecked against measurements", "r²SCAN": 0.1, "RPBE": -0.07, "PBEsol": 0.08}, {"member": "bare Mo(110)", "note": "1s of C in Mo(NtBu)2(NMe2)2, bonded to N and 3 C; counted from free Mo(NtBu)2(NMe2)2's C bonded to N and 3 C; its sort is unchecked against measurements", "r²SCAN": -0.3, "RPBE": -0.43, "PBEsol": -0.26}, {"member": "bare Ru(0001)", "note": "1s of C in Mo(NtBu)2(NMe2)2, bonded to N and 3 C; the mean of 1 at -0.33 and 1 at 0.07 in r²SCAN; counted from free Mo(NtBu)2(NMe2)2's C bonded to N and 3 C; its own record has a doubt; its sort is unchecked against measurements", "r²SCAN": -0.13, "RPBE": -0.25, "PBEsol": -0.06}], "agreement": {"margin": 0.1, "all methods": {"on_each_member's_sign": {"agree": 1, "disagree": 0, "too_close_to_tell": 2}, "on_each_pair's_order": {"agree": 3, "disagree": 0}}, "RPBE against r²SCAN": {"on_each_member's_sign": {"agree": 2, "disagree": 0, "too_close_to_tell": 1}, "on_each_pair's_order": {"agree": 3, "disagree": 0}, "mean_difference": -0.14, "mean_absolute_difference_as_percent_of_the_mean_size": 79.2, "mean_absolute_difference_in_changes_between_members_as_percent_of_their_mean_size": 12.5}, "PBEsol against r²SCAN": {"on_each_member's_sign": {"agree": 1, "disagree": 0, "too_close_to_tell": 2}, "on_each_pair's_order": {"agree": 3, "disagree": 0}, "mean_difference": 0.03, "mean_absolute_difference_as_percent_of_the_mean_size": 24.5, "mean_absolute_difference_in_changes_between_members_as_percent_of_their_mean_size": 22.5}}}, {"quantity": "shift from free Mo(NtBu)2(NMe2)2's C bonded to 3 H and C, in eV", "methods_and_checks": ["Plane-wave PAW DFT in VASP 6.6.1, as the difference of total energies with and without a core hole, corrected on a surface for the hole's periodic images. Each functional takes the same structure, which r²SCAN+rVV10 in our DFT code relaxed, mostly from a learned potential's proposal. Each element's binding energies are tied to one measured line, so the functionals' agreement on their size shows little, and it's their changes between members that test them. The runs have a frozen core, and on our test molecules r²SCAN's 2p shifts of Al, Si, P and S were on average 6 to 7% larger than all-electron PySCF's, by up to 0.6 eV, and some metals' were off by as large a share or more. A small shift whose initial- and final-state parts nearly cancel can be off by a larger one. A member with unlike atoms of an element gives the sort that its note names. Unless the quantity names an element, that atom can be of another element from one member to the next, as the one that binds comes first. Outside metals each face has its own zero, its vacuum level, so a change of binding energy between faces includes that of their potentials, and spectra wouldn't show it as it stands. Members can differ in their site and coverage, and their own records have the known errors."], "members": [{"member": "bare Cu(111)", "note": "1s of C in Mo(NtBu)2(NMe2)2, bonded to 3 H and C; counted from free Mo(NtBu)2(NMe2)2's C bonded to 3 H and C; its own record has a doubt; its sort is unchecked against measurements. With a hole in every cell the work function is under 2 eV, so the species probably draws too many electrons.", "r²SCAN": 0.2, "RPBE": 0.04, "PBEsol": 0.2}, {"member": "bare Mo(110)", "note": "1s of C in Mo(NtBu)2(NMe2)2, bonded to 3 H and C; counted from free Mo(NtBu)2(NMe2)2's C bonded to 3 H and C; its sort is unchecked against measurements", "r²SCAN": -0.56, "RPBE": -0.71, "PBEsol": -0.54}, {"member": "bare Ru(0001)", "note": "1s of C in Mo(NtBu)2(NMe2)2, bonded to 3 H and C, and to Ru of the surface; counted from free Mo(NtBu)2(NMe2)2's C bonded to 3 H and C; its own record has a doubt; its sort is unchecked against measurements", "r²SCAN": -0.51, "RPBE": -0.65, "PBEsol": -0.44}], "agreement": {"margin": 0.1, "all methods": {"on_each_member's_sign": {"agree": 2, "disagree": 0, "too_close_to_tell": 1}, "on_each_pair's_order": {"agree": 2, "disagree": 0, "too_close_to_tell": 1}}, "RPBE against r²SCAN": {"on_each_member's_sign": {"agree": 2, "disagree": 0, "too_close_to_tell": 1}, "on_each_pair's_order": {"agree": 2, "disagree": 0, "too_close_to_tell": 1}, "mean_difference": -0.15, "mean_absolute_difference_as_percent_of_the_mean_size": 35.4, "mean_absolute_difference_in_changes_between_members_as_percent_of_their_mean_size": 2.6}, "PBEsol against r²SCAN": {"on_each_member's_sign": {"agree": 3, "disagree": 0}, "on_each_pair's_order": {"agree": 2, "disagree": 0, "too_close_to_tell": 1}, "mean_difference": 0.03, "mean_absolute_difference_as_percent_of_the_mean_size": 7.1, "mean_absolute_difference_in_changes_between_members_as_percent_of_their_mean_size": 9.2}}}, {"quantity": "shift from the substrate's own line, of a surface atom that the species has changed, in eV", "methods_and_checks": ["Plane-wave PAW DFT in VASP 6.6.1, as the difference of total energies with and without a core hole, corrected on a surface for the hole's periodic images. Each functional takes the same structure, which r²SCAN+rVV10 in our DFT code relaxed, mostly from a learned potential's proposal. Each element's binding energies are tied to one measured line, so the functionals' agreement on their size shows little, and it's their changes between members that test them. The runs have a frozen core, and on our test molecules r²SCAN's 2p shifts of Al, Si, P and S were on average 6 to 7% larger than all-electron PySCF's, by up to 0.6 eV, and some metals' were off by as large a share or more. A small shift whose initial- and final-state parts nearly cancel can be off by a larger one. A member with unlike atoms of an element gives the sort that its note names. Unless the quantity names an element, that atom can be of another element from one member to the next, as the one that binds comes first. Outside metals each face has its own zero, its vacuum level, so a change of binding energy between faces includes that of their potentials, and spectra wouldn't show it as it stands. Members can differ in their site and coverage, and their own records have the known errors."], "members": [{"member": "bare Cu(111)", "note": "2p3/2 of surface Cu bonded to 9 Cu, and to N of the species; its sort is unchecked against measurements", "r²SCAN": -0.12, "RPBE": -0.13, "PBEsol": -0.12}, {"member": "bare Mo(110)", "note": "3d5/2 of surface Mo bonded to 10 Mo, and to N of the species; its sort is unchecked against measurements", "r²SCAN": 0.26, "RPBE": 0.2, "PBEsol": 0.2}, {"member": "bare Ru(0001)", "note": "3d5/2 of surface Ru bonded to 9 Ru, and to N of the species; its own record has a doubt; its sort is unchecked against measurements", "r²SCAN": -0.25, "RPBE": -0.24, "PBEsol": -0.21}], "agreement": {"margin": 0.1, "all methods": {"on_each_member's_sign": {"agree": 3, "disagree": 0}, "on_each_pair's_order": {"agree": 2, "disagree": 0, "too_close_to_tell": 1}}, "RPBE against r²SCAN": {"on_each_member's_sign": {"agree": 3, "disagree": 0}, "on_each_pair's_order": {"agree": 3, "disagree": 0}, "mean_difference": -0.02, "mean_absolute_difference_as_percent_of_the_mean_size": 12.7, "mean_absolute_difference_in_changes_between_members_as_percent_of_their_mean_size": 13.7}, "PBEsol against r²SCAN": {"on_each_member's_sign": {"agree": 3, "disagree": 0}, "on_each_pair's_order": {"agree": 2, "disagree": 0, "too_close_to_tell": 1}, "mean_difference": -0.00667, "mean_absolute_difference_as_percent_of_the_mean_size": 15.9, "mean_absolute_difference_in_changes_between_members_as_percent_of_their_mean_size": 19.6}}}]}